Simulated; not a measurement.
{"formula": "Sb2TeSe2", "space_group": "R-3m", "property": "electric field gradients and quadrupole couplings", "method": {"name": "r²SCAN+rVV10", "program": "dft", "known_error": "In our tests on 74 crystals, 83 quadrupole couplings of various elements lay typically 10% from the measured ones, and within 25% four times in five, though small ones can be far off."}, "notes": ["The gradients are for atoms at rest. Vzz is the tensor's principal value of largest size. A coupling is the size of eQVzz/h, for the isotope's tabulated quadrupole moment Q (Stone, IAEA, INDC(NDS)-0833, 2021).", "Spin–orbit coupling is left out, which can move the gradients at and beside Sb and Te. In our tests it moved some heavy elements' by next to nothing, and Bi's in Bi₂Se₃ by over half.", "The remaining notes are on the crystal's structure and ground state.", "The ground state's two gaps alone don't show whether spin–orbit coupling has inverted the bands.", "Without spin–orbit coupling, a narrow gap in r²SCAN+rVV10 of a compound of Sb, Te, Hg or Tl can be too wide as well as too narrow.", "With spin–orbit coupling a gap in r²SCAN+rVV10 is usually too narrow, unless the bands are inverted, so it needn't be nearer the real one than the gap without."], "caution": "The crystal's structure or ground state is in some doubt; see the notes after the results.", "values": {"sites": {"Sb": {"Vzz_1e21_V_per_m2": -0.008, "asymmetry": 0.0, "Vzz_axis": "along c", "isotope": "121Sb", "quadrupole_coupling_size_MHz": 0.104, "highest_NQR_line_MHz": 0.031}, "Te": {"Vzz_1e21_V_per_m2": 18.7, "asymmetry": 0.0}, "Se": {"Vzz_1e21_V_per_m2": -6.44, "asymmetry": 0.0}}}, "structure": {"cell": {"a": 4.117, "c": 29.586}, "sites": [["Sb", "6c", 0, 0, 0.403], ["Te", "3a", 0, 0, 0], ["Se", "6c", 0, 0, 0.2131]], "relaxed_in": "r²SCAN+rVV10", "starting_structure": "a calculated one from the Materials Project"}, "ground_state": {"method": "r²SCAN+rVV10", "program": "dft", "energy_above_hull_meV_per_atom": 47, "magnetic_order": "none"}, "notes_on_the_results": {"notes": ["By Löwdin's projections, Sb's p orbital along the axis of Vzz holds 0.86 electrons, and the two across it 0.86 each on average. These counts move charge from anions to cations, so they compare only between sites with like neighbours, and to about 0.03 electron. So small an imbalance says little about the gradient.", "The remaining notes are on the crystal's structure and ground state.", "Another structure of this formula, one from the Materials Project in space group R3m, lies 38 meV per atom below the crystal."]}, "run_times": {"this_property": ["r²SCAN+rVV10 single point with electric field gradients (5 atoms, 338 k-points): 8 s on 4 vCPUs (AMD EPYC).", "r²SCAN+rVV10 single point (5 atoms, 338 k-points): 9 s on 4 vCPUs (AMD EPYC).", "Together these used 68 vCPU-seconds."]}}